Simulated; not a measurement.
{"title": "The residual resistivity of amorphous Ti20Si80", "composition, at.%": {"Ti": 20.0, "Si": 80.0}, "series": ["The residual resistivity of amorphous Ti–Si"], "method": "The Kubo–Greenwood formula, summed by our own script on the levels and velocities of plane-wave PAW DFT in VASP 6.6.1, in r²SCAN, PBEsol and LDA, all on structures that PBEsol relaxed at 400 eV on 2×2×2 k-points. Each method has one self-consistent run on each cell, on 8 other inequivalent k-points, at 400 eV, with a Gaussian smearing of 0.1 eV and the PBE PAW datasets Si and Ti_pv. The runs have no spin, and no moments were tried. A periodic cell conducts perfectly by itself, so each one's conductivity, as a mean over directions, was summed with an added scattering rate η of 0.1 to 0.5 eV (a Lorentzian's half width), and fitted to 1/(ρ + aη) + cη. The result is the cells' mean ρ, and the extrapolation is our own. The atoms are at rest, so it leaves out phonons, as well as grain boundaries, surfaces, spin–orbit coupling and localisation beyond the cell.", "structures found by": "Three glasses of 140 atoms in a cube were quenched on the learned potential PET-MAD-XS, which has no spin, with every mass set to 40 u. Each random packing was held at 3200 K for 4 ps, cooled to 960 K at a fixed volume, in 20 ps, and then further at zero pressure. The learned potential PET-MAD relaxed its atoms, and PBEsol then relaxed those and its volume. That is a far faster quench than any real one, and a deposited film may be less dense, differently ordered, partly crystalline or of several phases.", "our tests": "We haven't tested the size of the glass's cell, or the speed of its quench.", "lab check": "This method missed its lab check on glasses. r²SCAN (or PBEsol, for one with moments) was off by a factor of 1.5 on average, where our limit for passing is 1.35, against the measured resistivities of 14 amorphous alloys of transition metals with Si, Al or N. It was too low for 12 of them, and sevenfold too low for the richest in Si. It also put two of Ti with Si in the wrong order, among three pairs that differ only in composition. All were of two elements, only one had N, and none had Cu, Ru, Rh, Ir, B, C, O or two transition metals.", "doubts": ["In our lab check, glasses with 65% of Si or more came out too low, by up to sevenfold."], "results": {"r²SCAN": {"the residual resistivity, in µΩ·cm": 146, "the same from each cell alone, µΩ·cm": [140, 162, 137], "the same from η of 0.2 to 0.6 eV, µΩ·cm": 148, "states at the Fermi level, per eV and atom": 0.39}, "PBEsol": {"the residual resistivity, in µΩ·cm": 137, "the same from each cell alone, µΩ·cm": [131, 152, 130], "the same from η of 0.2 to 0.6 eV, µΩ·cm": 139, "states at the Fermi level, per eV and atom": 0.43}, "LDA": {"the residual resistivity, in µΩ·cm": 139, "the same from each cell alone, µΩ·cm": [132, 153, 132], "the same from η of 0.2 to 0.6 eV, µΩ·cm": 140, "states at the Fermi level, per eV and atom": 0.44}}, "the methods' range, as % of their mean": 6, "each element's rough share of the states at the Fermi level within the atoms' spheres, in r²SCAN, %": {"Ti": 64, "Si": 36}, "the relaxed cells, in PBEsol": {"density, g/cm³": 3.49, "shortest and typical distance from an atom of the first element to the nearest of the second, Å": {"Ti–Ti": [2.8, 3.11], "Ti–Si": [2.44, 2.53], "Si–Si": [2.28, 2.4]}}, "the first cell": {"vectors, Å": [[12.882, 0.0, 0.0], [0.0, 12.882, 0.0], [0.0, 0.0, 12.882]], "atoms, Å": [["Si", 8.07, 12.68, 6.34], ["Si", 12.3, 4.03, 7.1], ["Si", 9.22, 6.41, 8.98], ["Si", 11.73, 3.13, 0.01], ["Si", 0.7, 0.35, 10.51], ["Si", 7.17, 4.88, 1.18], ["Si", 8.19, 8.39, 1.43], ["Si", 0.44, 8.07, 10.61], ["Si", 9.49, 9.11, 11.24], ["Si", 9.54, 9.74, 7.84], ["Si", 2.91, 8.94, 4.34], ["Si", 7.15, 3.28, 5.75], ["Si", 2.35, 5.18, 5.12], ["Si", 11.55, 9.9, 1.71], ["Si", 2.8, 10.21, 7.77], ["Si", 6.38, 6.94, 2.06], ["Si", 4.7, 4.64, 2.54], ["Si", 2.35, 12.6, 5.29], ["Si", 1.87, 12.41, 7.57], ["Si", 5.71, 1.56, 4.47], ["Si", 12.15, 2.54, 10.5], ["Si", 4.33, 5.51, 9.19], ["Si", 5.67, 4.2, 7.69], ["Si", 4.01, 10.83, 5.36], ["Si", 2.19, 4.21, 0.33], ["Si", 10.84, 7.82, 12.73], ["Si", 3.74, 12.56, 0.63], ["Si", 8.15, 2.82, 3.33], ["Si", 7.86, 7.69, 4.07], ["Si", 6.3, 5.35, 10.53], ["Si", 9.74, 11.11, 5.75], ["Si", 9.07, 1.81, 5.26], ["Si", 8.15, 4.84, 7.43], ["Si", 8.67, 6.41, 12.87], ["Si", 10.45, 0.92, 12.32], ["Si", 0.14, 0.84, 5.75], ["Si", 3.31, 2.03, 5.53], ["Si", 8.58, 1.02, 10.39], ["Si", 12.32, 10.89, 10.13], ["Si", 5.93, 9.05, 3.15], ["Si", 12.77, 5.64, 10.65], ["Si", 4.11, 0.78, 2.88], ["Si", 1.17, 12.83, 1.48], ["Si", 12.15, 11.41, 5.78], ["Si", 7.5, 9.18, 9.01], ["Si", 10.49, 6.18, 11.01], ["Si", 7.53, 8.52, 6.7], ["Si", 9.99, 11.44, 11.33], ["Si", 9.84, 3.99, 11.7], ["Si", 5.23, 5.33, 12.64], ["Si", 9.55, 4.84, 3.54], ["Si", 4.53, 10.62, 9.95], ["Si", 6.16, 0.09, 1.21], ["Si", 1.11, 3.03, 5.7], ["Si", 1.98, 6.72, 7.68], ["Si", 0.56, 3.01, 1.93], ["Si", 4.42, 0.32, 10.61], ["Si", 7.37, 3.26, 10.46], ["Si", 10.89, 2.48, 8.18], ["Si", 11.72, 6.95, 4.46], ["Si", 12.79, 12.08, 3.43], ["Si", 6.45, 1.11, 9.18], ["Si", 10.07, 3.09, 1.84], ["Si", 1.62, 8.67, 6.35], ["Si", 0.98, 3.85, 9.43], ["Si", 10.19, 8.04, 2.84], ["Si", 5.29, 11.58, 3.37], ["Si", 1.4, 7.03, 3.89], ["Si", 2.68, 7.18, 9.97], ["Si", 1.71, 10.01, 9.85], ["Si", 5.73, 12.29, 6.06], ["Si", 10.21, 12.76, 3.53], ["Si", 7.62, 9.87, 12.5], ["Si", 2.76, 4.52, 10.8], ["Si", 1.81, 10.73, 0.58], ["Si", 11.16, 8.89, 9.53], ["Si", 0.49, 9.69, 3.26], ["Si", 11.56, 4.41, 4.81], ["Si", 0.59, 1.43, 12.6], ["Si", 4.68, 3.0, 12.64], ["Si", 10.83, 7.5, 7.6], ["Si", 12.43, 12.07, 8.07], ["Si", 12.42, 9.11, 5.42], ["Si", 4.68, 8.3, 9.4], ["Si", 4.15, 6.12, 6.78], ["Si", 9.09, 12.09, 8.56], ["Si", 0.37, 8.93, 12.84], ["Si", 5.74, 8.62, 11.74], ["Si", 2.86, 3.39, 3.49], ["Si", 9.02, 6.11, 5.6], ["Si", 0.22, 5.05, 3.03], ["Si", 2.73, 2.06, 11.44], ["Si", 9.52, 10.38, 3.37], ["Si", 7.64, 0.08, 3.75], ["Si", 10.44, 5.75, 1.54], ["Si", 2.63, 5.95, 1.95], ["Si", 6.84, 11.39, 9.65], ["Si", 7.62, 7.43, 10.77], ["Si", 10.02, 11.76, 1.03], ["Si", 5.16, 8.57, 5.5], ["Si", 12.68, 6.03, 8.22], ["Si", 7.99, 12.29, 12.41], ["Si", 8.08, 3.0, 0.06], ["Si", 6.26, 6.36, 5.75], ["Si", 3.13, 1.5, 8.35], ["Si", 4.33, 7.4, 0.55], ["Si", 4.8, 12.48, 8.25], ["Si", 9.45, 3.95, 9.34], ["Si", 11.49, 1.98, 4.25], ["Si", 12.74, 5.23, 0.34], ["Si", 2.62, 11.74, 11.38], ["Si", 4.45, 10.17, 1.34], ["Ti", 7.36, 10.88, 1.97], ["Ti", 6.53, 6.77, 8.33], ["Ti", 10.71, 0.47, 6.61], ["Ti", 4.76, 4.19, 5.13], ["Ti", 2.78, 3.91, 7.46], ["Ti", 5.56, 11.32, 12.17], ["Ti", 7.05, 5.1, 3.79], ["Ti", 6.49, 1.32, 11.81], ["Ti", 2.69, 11.27, 3.06], ["Ti", 9.82, 8.57, 5.44], ["Ti", 0.48, 1.66, 8.19], ["Ti", 2.38, 8.53, 1.81], ["Ti", 5.99, 2.54, 2.0], ["Ti", 4.38, 6.91, 3.69], ["Ti", 7.24, 10.43, 4.89], ["Ti", 8.39, 2.12, 7.75], ["Ti", 12.51, 7.3, 1.84], ["Ti", 5.38, 1.81, 6.98], ["Ti", 5.36, 10.05, 7.56], ["Ti", 12.3, 11.79, 12.57], ["Ti", 11.61, 1.08, 1.74], ["Ti", 1.43, 1.32, 3.64], ["Ti", 4.71, 2.96, 9.93], ["Ti", 2.74, 1.98, 1.15], ["Ti", 1.85, 6.52, 12.34], ["Ti", 8.6, 0.97, 1.5], ["Ti", 10.98, 0.39, 9.82], ["Ti", 3.32, 9.15, 11.75]]}, "run_times": ["melting and quenching, on the learned potential PET-MAD-XS, 3 runs (140 atoms): 1,484 to 1,494 s each on 4 vCPUs (AMD EPYC).", "relaxations with the learned potential PET-MAD, and not DFT, 3 runs (140 atoms): 24 to 75 s each on 4 vCPUs (AMD EPYC).", "PBEsol relaxation, in VASP, 8 runs (140 atoms): 239 to 1,791 s each on 32 vCPUs (AMD EPYC, Intel Xeon).", "r²SCAN single point with optical matrix elements, in VASP, 3 runs (140 atoms): 725 to 1,097 s each on 32 vCPUs (AMD EPYC).", "PBEsol single point with optical matrix elements, in VASP, 3 runs (140 atoms): 511 to 561 s each on 32 vCPUs (AMD EPYC, Intel Xeon).", "LDA single point with optical matrix elements, in VASP, 3 runs (140 atoms): 407 to 811 s each on 32 vCPUs (AMD EPYC, Intel Xeon)."]}